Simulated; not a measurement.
{"formula": "BaAu2SnS4", "space_group": "C222_1", "property": "Seebeck coefficient against doping and temperature", "of": {"carriers": "electrons"}, "method": {"name": "Boltzmann equation at a constant relaxation time, on HSE06's bands with spin–orbit coupling, as our own script fitted them to its levels and r²SCAN's", "program": "The DFT code and BoltzTraP2 26.3.1", "known_error": "In our tests on 16 doped crystals with gaps under 1 eV in r²SCAN, it missed 66 measured coefficients by 20 μV/K in the median, and nine in ten by under 70. Our checks add no k-points between the lines that a note describes, so a value can occasionally be off by several times what they show, above all where many bands cross near an edge, as in a supercell."}, "notes": ["Each mass is that of one parabolic band with as many electrons and the same conductivity or Seebeck coefficient.", "The values without an axis are for grains of all orientations side by side.", "While one sign of carrier conducts, the coefficient depends on how the relaxation time changes with energy, and not on its length. The second set of values has scattering in proportion to the density of states, which in doped crystals missed measurements by more, nearly always falling short, and sometimes had the wrong sign.", "The highest power factor is sought among the dopings of 10¹⁷ to 10²¹ per cm³ that give the coefficient the carriers' own sign, and leave the Fermi level within 0.5 eV of the gap.", "Doping only moves the Fermi level in the static crystal's bands, which is crude at 10²¹ per cm³. Phonon drag and polarons are left out, and whether the crystal can be so doped or so heated isn't calculated."], "caution": "The crystal's structure or ground state is in some doubt; see the notes after the results.", "values": {"net_doping_per_cm3": [1e+18, 1e+19, 1e+20, 1e+21], "seebeck_coefficient_microvolt_per_K": {"300 K": [-374, -187, -56, -23], "600 K": [-467, -273, -109, -42], "900 K": [-531, -336, -161, -60]}, "seebeck_coefficient_with_scattering_by_density_of_states_microvolt_per_K": {"300 K": [-327, -142, -24, 45], "600 K": [-410, -217, -51, 70], "900 K": [-463, -267, -85, 59]}, "seebeck_coefficient_by_axis_microvolt_per_K": {"a": {"300 K": [-376, -188, -57, 1], "600 K": [-468, -274, -107, -7], "900 K": [-526, -330, -151, -25]}, "b": {"300 K": [-374, -187, -54, -22], "600 K": [-466, -271, -105, -33], "900 K": [-526, -330, -154, -45]}, "c": {"300 K": [-372, -185, -55, -40], "600 K": [-467, -274, -115, -69], "900 K": [-541, -346, -177, -90]}}, "conductivity_over_relaxation_time_1e18_per_ohm_m_s": {"300 K": [0.068, 0.67, 5.8, 23], "600 K": [0.062, 0.61, 5.2, 20], "900 K": [0.051, 0.5, 4.2, 18]}, "conductivity_over_relaxation_time_by_axis_1e18_per_ohm_m_s": {"a": {"300 K": [0.081, 0.8, 7.1, 22], "600 K": [0.075, 0.74, 6.3, 19], "900 K": [0.061, 0.6, 5.0, 17]}, "b": {"300 K": [0.05, 0.49, 4.2, 14], "600 K": [0.045, 0.44, 3.7, 13], "900 K": [0.036, 0.36, 3.0, 11]}, "c": {"300 K": [0.073, 0.71, 6.0, 32], "600 K": [0.065, 0.64, 5.5, 29], "900 K": [0.055, 0.54, 4.7, 25]}}, "undoped_seebeck_coefficient_microvolt_per_K": {"600 K": -100, "900 K": -20}, "undoped_seebeck_coefficient_with_scattering_by_density_of_states_microvolt_per_K": {"600 K": -328, "900 K": -162}, "undoped_seebeck_coefficient_by_axis_microvolt_per_K": {"a": {"600 K": -562, "900 K": -334}, "b": {"600 K": 105, "900 K": 132}, "c": {"600 K": 104, "900 K": 108}}, "undoped_conductivity_over_relaxation_time_1e18_per_ohm_m_s": {"600 K": 3.7e-06, "900 K": 0.00059}, "undoped_conductivity_over_relaxation_time_by_axis_1e18_per_ohm_m_s": {"a": {"600 K": 3.4e-06, "900 K": 0.00054}, "b": {"600 K": 3.1e-06, "900 K": 0.0005}, "c": {"600 K": 4.5e-06, "900 K": 0.00073}}, "undoped_carriers_of_each_sign_per_cm3": {"600 K": 32000000000000.0, "900 K": 6000000000000000.0}, "fermi_level_above_the_conduction_band_bottom_eV": {"300 K": [-0.05, 0.02, 0.18, 0.46], "600 K": [-0.15, -0.03, 0.15, 0.43], "900 K": [-0.29, -0.11, 0.11, 0.4]}, "conductivity_mass_in_electron_masses": {"300 K": [0.41, 0.42, 0.49, 1.2], "600 K": [0.46, 0.46, 0.54, 1.4], "900 K": [0.56, 0.57, 0.67, 1.6]}, "seebeck_mass_in_electron_masses": {"300 K": [0.4, 0.4, 0.4, 0.78], "600 K": [0.41, 0.41, 0.43, 0.7], "900 K": [0.45, 0.45, 0.49, 0.69]}, "highest_power_factor_over_relaxation_time_1e10_W_per_m_K2_s": {"300 K": 2.5, "600 K": 6.5, "900 K": 11}, "doping_at_that_power_factor_per_cm3": {"300 K": 2e+19, "600 K": 6e+19, "900 K": 1e+20}, "seebeck_coefficient_at_that_power_factor_microvolt_per_K": {"300 K": -134, "600 K": -144, "900 K": -147}, "gap_of_these_bands_eV": 1.4}, "structure": {"cell": {"a": 6.709, "b": 10.991, "c": 10.955}, "sites": [["Ba", "4b", 0, 0.2201, 0.25], ["Au", "8c", 0.003, 0.0932, 0.5971], ["Sn", "4a", 0.499, 0, 0], ["S", "8c", 0.2152, 0.3222, 0.0055], ["S", "8c", 0.2137, 0.4885, 0.3202]], "relaxed_in": "r²SCAN+rVV10", "starting_structure": "a calculated one from the Open Quantum Materials Database"}, "ground_state": {"method": "r²SCAN+rVV10", "program": "dft", "energy_above_hull_meV_per_atom": 0, "magnetic_order": "none"}, "notes_on_the_results": {"notes": ["The bands are r²SCAN's, corrected by a fit to HSE06's own levels at 37 k-points. Near the edges the fit misses a point that is left out of it by about 2 meV, on average.", "The bands have a gap of 1.40 eV, against a gap of 0.94 eV in r²SCAN with spin–orbit coupling.", "Within 0.3 eV of their bottom, the conduction bands have minima at Γ (one valley).", "The sums count the calculated bands' states within 1.2 eV of the band edges, with BoltzTraP2's limit on the Fermi function's argument (fd._FD_XMAX) set to 60. For the second set, our script finds the mean squared velocity at each energy in bins of 0.005 meV, on up to eight randomly shifted k-meshes.", "BoltzTraP2 interpolated the bands from 311 k-points that symmetry leaves distinct, and misses further points near the edges by about 1 meV. The crystal's lattice planes lie up to 11.0 Å apart, so each k-point near a band edge was put on a line of 12 across the zone, at right angles to those planes. As a check, the sums were repeated with lines of half as many, and with a Fourier series that is smoother from one line to the next, each time with other random shifts. That changes the given tables of Seebeck coefficients and conductivities by 3% or less, with a coefficient's size taken as at least 86 μV/K and at most 500.", "The undoped values hang on the gap, and the coefficient above all on the assumption that electrons and holes have the same relaxation time. At 600 and 900 K they hold only for a perfect crystal, since a real one's defects can outnumber so few carriers. At 300 K so few carriers cross the gap that they aren't given.", "The remaining notes are on the crystal's structure and ground state.", "At its size, the gap in r²SCAN+rVV10 is typically 20 to 40% too narrow, by our tests, and can be under half the real one."]}, "run_times": {"this_property": ["r²SCAN single point, 2 runs (16 atoms): 16 s (32 k-points) and 35 s (108 k-points) on 4 vCPUs (AMD EPYC).", "r²SCAN single point with band energies (16 atoms, 32 k-points, bands at 54 k-points): 18 s on 16 vCPUs (AMD EPYC).", "r²SCAN single point with band energies (16 atoms, 32 k-points, bands at 8 k-points): 47 s on 4 vCPUs (Intel Xeon).", "r²SCAN+SOC single point with band energies, 9 runs (16 atoms, 32 k-points): from 27 s (bands at 4 k-points) to 2.2 min (bands at 64 k-points) on 16 vCPUs, summing to 11 min.", "Gaussian-process model of a hybrid's correction to the bands, 3 runs: 1 to 2 s each on 4 vCPUs, summing to 4 s.", "HSE06+SOC single point with band energies, 4 runs (16 atoms, 16 k-points, light settings): from 2.9 min (bands at 6 k-points) to 4.6 min (bands at 9 k-points) on 32 vCPUs (AMD EPYC), summing to 15 min.", "BoltzTraP2, band interpolation and Boltzmann transport, 3 runs (16 atoms, 8 bands): from 8 s (311 irreducible k-points) to 11 s (248 irreducible k-points) on 4 vCPUs (AMD EPYC), summing to 29 s.", "BoltzTraP2, band interpolation and search for valleys (16 atoms, 8 bands, 123 irreducible k-points): 2 s on 4 vCPUs (AMD EPYC).", "Together these used 11 vCPU-hours."]}}